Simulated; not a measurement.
{"formula": "La2RuAl3", "space_group": "P6_3/mmc", "property": "relaxed structure and formation energy", "method": {"name": "r²SCAN", "program": "dft", "known_error": "On alloys and other crystals with few anions or none in our tests, it missed measured formation enthalpies by 0.05 eV per atom and volumes by 1.5% on average. Its competing phases and elements may have used one too. Put on one zero, their energies agreed within 0.13 meV per atom in nine of ten, but about one magnetic run in fifty ended in another state."}, "notes": ["A learned potential took the relaxation's first steps, and DFT finished it. No distortion of lower symmetry was looked for, except any that an order of spins or orbitals brings, so the crystal may be unstable against one.", "The hull is built from a list of measured and predicted phases of these elements, in the same method. Most of those were relaxed by a learned potential and then loosely by DFT, which in a few left the potential's cell as it was.", "In our tests the cohesive energies of 22 transition metals missed by 0.4 eV per atom on average, and a compound carries its elements' errors in proportion.", "The states at the Fermi level are averaged over about 0.1 eV.", "The formation energy is relative to double hcp La, hcp Ru and fcc Al.", "Our list of phases has no other structure of this formula, so none was compared."], "values": {"formation_energy_eV_per_atom": -0.572, "energy_above_hull_meV_per_atom": 0, "cohesive_energy_eV_per_atom": 4.73, "band_gap_eV": 0.0, "states_at_fermi_level_per_eV_per_atom": 0.29, "unenhanced_sommerfeld_coefficient_mJ_per_K2_per_mol_of_atoms": 0.68, "density_g_per_cm3": 6.02, "volume_Å3_per_atom": 21.16, "magnetic_order": "none", "dimensions_of_bonding": 3, "is_polar": false, "nearest_neighbours_Å": {"Al–Al": 2.68, "Ru–Al": 2.72, "La–Al": 3.2}, "neighbours": {"La": "9 Al (3 at 3.20 and 6 at 3.38 Å), 3 Ru at 3.33 Å and 4 La (3 at 3.42 and 1 at 3.61 Å)", "Ru": "6 Al at 2.72 Å and 6 La at 3.33 Å [icosahedron]", "Al": "4 Al (2 at 2.68 and 2 at 3.05 Å), 2 Ru at 2.72 Å and 6 La (2 at 3.20 and 4 at 3.38 Å) [icosahedron]"}, "lowest_mixture_of_other_formulas": [{"formula": "LaAl", "space_group": "Cmcm", "share_of_atoms": 0.481, "formation_energy_eV_per_atom": -0.466, "structure_is_from": "the Materials Project"}, {"formula": "RuAl2", "space_group": "Fddd", "share_of_atoms": 0.333, "formation_energy_eV_per_atom": -0.769, "structure_is_from": "the Materials Project"}, {"formula": "La5Ru3Al2", "space_group": "I2_13", "share_of_atoms": 0.185, "formation_energy_eV_per_atom": -0.475, "structure_is_from": "the Materials Project"}], "energy_above_that_mixture_meV_per_atom": -3}, "structure": {"cell": {"a": 5.721, "c": 8.956}, "sites": [["La", "4f", "1/3", "2/3", 0.0485], ["Ru", "2a", 0, 0, 0], ["Al", "6h", 0.8441, 0.6882, 0.25]], "relaxed_in": "r²SCAN", "before_relaxation": {"source": "a calculated one from the Alexandria database", "space_group": "P6_3/mmc", "cell": {"a": 5.716, "c": 8.996}, "sites": [["La", "4f", "1/3", "2/3", 0.0486], ["Ru", "2a", 0, 0, 0], ["Al", "6h", 0.8428, 0.6856, 0.25]]}}, "notes_on_the_results": {"notes": ["The relaxed crystal is itself among the listed phases, one from Alexandria.", "No lower state came from starting with parallel or opposed spins.", "Its electrons could fill whole bands, but these overlap the next by at least 1.26 eV."]}, "run_times": {"relaxation_and_ground_state": ["The learned potential PET-MAD, first guess at the structure, which DFT may not use (12 atoms): 13 s on 4 vCPUs (AMD EPYC).", "r²SCAN single point, 7 runs (12 atoms): from 11 s (144 k-points, light settings) to 21 s (486 k-points) on 4 vCPUs (AMD EPYC), summing to 1.9 min.", "r²SCAN single point, 3 runs (24 atoms, 72 k-points, spin-polarised, light settings): 14 to 15 s each on 16 vCPUs (AMD EPYC), summing to 44 s.", "r²SCAN relaxation (12 atoms, 245 k-points, 5 steps): 14 s on 16 vCPUs (AMD EPYC).", "r²SCAN single point with band energies (12 atoms, 245 k-points, bands at 95 k-points): 12 s on 16 vCPUs (AMD EPYC).", "Together these used 27 vCPU-minutes."]}}